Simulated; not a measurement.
{"formula": "SrMg2In6", "space_group": "Immm", "property": "Bader charges", "method": {"name": "r²SCAN, with Bader's analysis of the density", "program": "our DFT code", "known_error": "In our tests on over 100 crystals, our DFT code's and VASP's mean charges of an element differed by 0.01 e in the median, and by about 0.3 e at most, in perchlorates, where our DFT code's match a calculation with all the electrons."}, "notes": ["Sites are numbered by element in the order of the structure's list, and are given only where an element's atoms differ by 0.05 e or more.", "A Bader charge is not an oxidation state: in a salt it's usually smaller, and in an alloy it also counts how the atoms share the space.", "Our own script averages the atoms' charges, and gives any maximum of the density on a bond between two like atoms of a non-metal or metalloid to those atoms.", "Electrons between the atoms, as in an electride, count as an atom's unless the density has a maximum there."], "values": {"mean_charges_e": {"Sr": 1.4, "Mg": 1.49, "In": -0.73}, "charges_of_unlike_sites_e": {"In1": -1.22, "In2": -0.49}, "mean_basin_volumes_Å3": {"Sr": 22.4, "Mg": 8.3, "In": 34.8}}, "structure": {"cell": {"a": 4.532, "b": 8.09, "c": 13.525}, "sites": [["Sr", "2a", 0, 0, 0], ["Mg", "4j", 0.5, 0, 0.3857], ["In", "4h", 0, 0.1762, 0.5], ["In", "8l", 0, 0.316, 0.3059]], "relaxed_in": "r²SCAN", "starting_structure": "a calculated one from the Alexandria database"}, "ground_state": {"method": "r²SCAN", "program": "our DFT code", "energy_above_hull_meV_per_atom": 40, "magnetic_order": "none"}, "run_times": {"this_property": ["Our DFT code, r²SCAN single point with Bader charges (9 atoms, 432 k-points): 29 s on 4 vCPUs (AMD EPYC)."]}}